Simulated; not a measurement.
{"formula": "ZrCrAl6", "space_group": "P4/mmm", "property": "relaxed structure and formation energy", "method": {"name": "r²SCAN", "program": "dft", "known_error": "On magnetic metals in our tests, it missed measured formation enthalpies by 0.08 eV per atom and volumes by 2% on average. Its competing phases and elements may have used any of our builds. Put on one zero, their energies agreed within 0.13 meV per atom in nine of ten, but about one magnetic run in fifty ended in another state."}, "notes": ["A learned potential took the relaxation's first steps, and DFT finished it. No distortion of lower symmetry was looked for, except any that an order of spins or orbitals brings, so the crystal may be unstable against one.", "The hull is built from a list of measured and predicted phases of these elements, in the same method. Most of those were relaxed by a learned potential and then loosely by DFT, which in a few left the potential's cell as it was.", "In our tests the cohesive energies of 22 transition metals missed by 0.4 eV per atom on average, and a compound carries its elements' errors in proportion.", "The states at the Fermi level are averaged over about 0.1 eV.", "A label such as Al1 counts that element's sites, in the structure's order.", "The formation energy is relative to ω-Zr (lower in r²SCAN than its usual form), antiferromagnetic bcc Cr and fcc Al.", "Our list of phases has no other structure of this formula, so none was compared.", "r²SCAN puts the magnetic metals Cr, Fe and Co too low in energy beside many of their compounds, so one that has been made can seem unstable, most of all where that element is among its competing phases. In our tests, the formation energies of CoSb, Co₂P, Zr₂Co, HfCo₂, FeGe, FeSi and Cr₃Si lay about 0.1 to 0.2 eV per atom above measured ones, but those of Pt's alloys with Cr or Fe (CrPt₃, FePt, FePt₃ and Fe₃Pt) lay about as far below.", "r²SCAN can give a metal moments that are too large, or that the real one lacks, and can choose the wrong order."], "caution": "Some of these results are doubtful; see the notes after them.", "structure": {"cell": {"a": 3.897, "c": 8.471}, "sites": [["Zr", "1a", 0, 0, 0], ["Cr", "1d", 0.5, 0.5, 0.5], ["Al", "1b", 0, 0, 0.5], ["Al", "1c", 0.5, 0.5, 0], ["Al", "4i", 0, 0.5, 0.2634]], "relaxed_in": "r²SCAN", "before_relaxation": {"source": "a guess, made by putting other elements into a structure that a learned potential had relaxed, and scaling its cell", "space_group": "P4/mmm", "cell": {"a": 3.887, "c": 8.489}, "sites": [["Zr", "1a", 0, 0, 0], ["Cr", "1d", 0.5, 0.5, 0.5], ["Al", "1b", 0, 0, 0.5], ["Al", "1c", 0.5, 0.5, 0], ["Al", "4i", 0, 0.5, 0.2645]]}}, "values": {"formation_energy_eV_per_atom": -0.334, "energy_above_hull_meV_per_atom": 29, "cohesive_energy_eV_per_atom": 4.18, "band_gap_eV": 0.0, "states_at_fermi_level_per_eV_per_atom": 0.33, "unenhanced_sommerfeld_coefficient_mJ_per_K2_per_mol_of_atoms": 0.79, "density_g_per_cm3": 3.94, "volume_Å3_per_atom": 16.08, "magnetic_order": "ferromagnetic", "kind_of_order_is_decided_in_this_method": false, "net_moment_μB_per_formula_unit": 2.45, "dimensions_of_bonding": 3, "is_polar": false, "nearest_neighbours_Å": {"Al–Al": 2.76, "Cr–Al": 2.76, "Zr–Al": 2.76}, "neighbours": {"Zr": "12 Al (4 at 2.76 and 8 at 2.96 Å) [cuboctahedron]", "Cr": "12 Al (4 at 2.76 and 8 at 2.80 Å) [cuboctahedron]", "Al1": "4 Cr at 2.76 Å and 8 Al at 2.80 Å [cuboctahedron]", "Al2": "4 Zr at 2.76 Å and 8 Al at 2.96 Å [cuboctahedron]", "Al3": "8 Al (4 at 2.76, 2 at 2.80 and 2 at 2.96 Å), 2 Cr at 2.80 Å and 2 Zr at 2.96 Å [cuboctahedron]"}, "shortest_distances_of_other_pairs_Å": {"Zr–Zr": 3.9, "Cr–Cr": 3.9}, "lowest_mixture_of_other_formulas": [{"formula": "CrAl3", "space_group": "I4/mmm", "share_of_atoms": 0.5, "formation_energy_eV_per_atom": -0.201, "structure_is_from": "the Materials Project"}, {"formula": "ZrAl3", "space_group": "I4/mmm", "share_of_atoms": 0.5, "formation_energy_eV_per_atom": -0.525, "structure_is_from": "the Materials Project"}], "energy_above_that_mixture_meV_per_atom": 29}, "notes_on_the_results": {"notes": ["The magnetic order is undecided, since the lowest states are too close to rank with confidence."]}, "run_times": {"relaxation_and_ground_state": ["The learned potential PET-OMat, first guess at the structure, which DFT may not use (8 atoms): 7 s on 4 vCPUs (AMD EPYC).", "r²SCAN single point, 7 runs (8 atoms): from 7 s (72 k-points, spin-polarised) to 16 s (648 k-points, spin-polarised) on 4 vCPUs (AMD EPYC), summing to 75 s.", "r²SCAN single point, 9 runs (spin-polarised): from 7 s (16 atoms, 200 k-points, light settings) to 25 s (32 atoms, 162 k-points) on 16 vCPUs (AMD EPYC), summing to 1.9 min.", "r²SCAN relaxation, 4 runs (spin-polarised, 5 steps): from 9 s (8 atoms, 294 k-points) to 19 s (16 atoms, 324 k-points) on 16 vCPUs (AMD EPYC), summing to 56 s.", "r²SCAN single point with band energies (8 atoms, 648 k-points, bands at 164 k-points, spin-polarised): 10 s on 16 vCPUs (AMD EPYC).", "Together these used 53 vCPU-minutes."]}}